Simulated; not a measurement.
{"reaction": "Ir(EtCp)(C2H4)2 → Ir(EtCp)(C2H4) + C2H4", "what": "Loss of C2H4 from (ethylcyclopentadienyl)bis(ethylene)iridium as a neutral molecule, in the gas", "ligands": {"EtCp": "ethylcyclopentadienyl", "C2H4": "ethylene"}, "about": "Each species is calculated as one uncharged molecule in vacuum, in its lowest form found, whatever its form in a real solid, liquid or vapour. Molecules are chosen to fill series, and some have never been made.", "series": ["Loss of C2H4 from Ir(C2H4)2Z as a neutral molecule, in the gas"], "method": {"program": "The DFT code, in Gaussian basis sets, with all electrons and scalar relativity (X2C).", "structures": "Shapes, conformers and spins were searched with the learned potential OrbMol-v2. The lowest few of each spin were then relaxed in PBE0-D3(BJ), which also gave the harmonic vibrations. That used x2c-TZVPPall on C and H, and the energies' basis on other atoms.", "energies": "Single points on those structures, each with a search for lower electronic states, in x2c-TZVPPall (quadruple zeta from K on) with added diffuse functions, and with no counterpoise correction. Open shells are unrestricted, and so is a singlet where that lowers it. Each species has the spin that is lowest in ωB97M-V, which is the main method. ωB97M(2) is a double hybrid. Its second-order term can fail badly for a partly filled d shell, above all in the first row.", "CCSD(T)": "On restricted Hartree–Fock orbitals, in x2c-TZVPPall, plus MP2's change on going to x2c-QZVPPall with added diffuse functions. Hf to Hg instead have cc-pwCVTZ-PP and cc-pwCVQZ-PP, with core potentials. The valence is correlated, with any shells just under it, and the rest is frozen. It isn't extrapolated to a complete basis.", "thermal_terms": "An ideal gas at 1 bar, of rigid rotors with PBE0-D3(BJ)'s unscaled harmonic vibrations. The entropy of modes under about 100 cm⁻¹ is damped by Grimme's formula. Only one conformer counts, so entropies and free energies of floppy molecules are rough. All the methods share these terms, and the spin–orbit shift.", "charges_and_bond_orders": "Intrinsic charges and spin populations come from the DFT code's own form of intrinsic atomic orbitals, and bond orders are Wiberg–Mayer indices in similar orbitals.", "spin_orbit_coupling": "Its shift is that of self-consistent two-component PBE0, in a triple-zeta basis with spin–orbit core potentials on heavy atoms. A light degenerate radical has its first-order lowering instead, and a free F, Cl or Br atom has its hydride's shift plus that lowering (an atom's from the DFT code's built-in PBE atom)."}, "check_against_measurements": "This reaction counts as unchecked, as the check had too few cases like it. On 25 measured binding enthalpies of neutral ligands (mostly CO on transition metals, and amines and ethers on group 13), ωB97M-V is off by a mean of 13 kJ/mol (12%), and misses the marks that were set beforehand.", "check_of_the_search": "Of 139 random reactions that were searched again, with 2.5 times the effort and other random starts, 0 of 263 species and 2 of 32 saddles came out over 4 kJ/mol lower. The largest fall in a barrier was 41 kJ/mol (13%). The reaction enthalpies moved by a mean of 0.1 kJ/mol (0.04%). That leaves out 1 whose repeat hadn't ended.", "products_less_reactants": {"enthalpy_at_298_K_kJ_per_mol": {"ωB97M-V": 198.1, "PBE0-D3(BJ)": 207.2, "r²SCAN-D4": 204.5, "ωB97M(2)": 211.9, "CCSD(T)": 199.6}, "agreement": "The 5 values agree on its sign. They span 14 kJ/mol, or 7% of ωB97M-V's.", "its_parts_kJ_per_mol": {"ωB97M-V electronic energy": 213.9, "spin–orbit shift": -4.3, "PBE0-D3(BJ) zero-point energy": -15.8, "heating to 298 K": 4.4}, "PBE0-D3(BJ)_entropy_at_298_K_J_per_mol_K": 172, "ωB97M-V_Gibbs_energy_at_1_bar_kJ_per_mol": {"298 K": 147, "500 K": 112, "700 K": 78}, "D3(BJ)_dispersion's_part_of_PBE0's_value_kJ_per_mol": 19.7}, "the_broken_bond_in_PBE0-D3(BJ)": {"ligand": "C2H4", "binds": "by 2 of its 2 possible donor atoms", "distances_Å": {"Ir–C": [2.101, 2.104]}, "sum_of_those_bonds'_orders": 1.17, "ligand's_intrinsic_charge_e": -0.28, "ligand's_Bader_charge_e": -0.21, "electronic_energy_to_part_the_unrelaxed_fragments_kJ_per_mol": 349, "their_relaxation_afterwards_kJ_per_mol": {"the rest": -56, "the ligand": -69}}, "ceilings_on_the_rate": {"method": "A rough ceiling, as no path was searched: the equilibrium constant, times the rate at which the two products would rejoin if every collision of hard spheres 5 Å across did so, and at most kT/h. A barrier to rejoining, a change of spin or the need to line up makes the real rate lower, perhaps by powers of ten. It's the forward rate alone, in the high-pressure limit, so a small molecule at a reactor's pressure can be far slower, and a surface far faster. The rates aren't checked against measurements, and an error of 10 kJ/mol changes one 8-fold at 300 °C. The methods share their entropies, whose error can be tenfold too, and isn't in the spread.", "200 °C": {"log10_of_the_rate_per_s": {"ωB97M-V": -3.0, "PBE0-D3(BJ)": -4.0, "r²SCAN-D4": -3.7, "ωB97M(2)": -4.5, "CCSD(T)": -3.2}, "spread_across_methods_in_powers_of_ten": 1.5, "in_ωB97M-V": {"set_by": "the products' parting", "ΔH_kJ_per_mol": 197, "log10_of_the_prefactor_of_exp(−ΔH/RT)_per_s": 18.8}}, "300 °C": {"log10_of_the_rate_per_s": {"ωB97M-V": 0.8, "PBE0-D3(BJ)": 0.0, "r²SCAN-D4": 0.2, "ωB97M(2)": -0.5, "CCSD(T)": 0.7}, "spread_across_methods_in_powers_of_ten": 1.3, "in_ωB97M-V": {"set_by": "the products' parting", "ΔH_kJ_per_mol": 197, "log10_of_the_prefactor_of_exp(−ΔH/RT)_per_s": 18.7}}, "400 °C": {"log10_of_the_rate_per_s": {"ωB97M-V": 3.4, "PBE0-D3(BJ)": 2.7, "r²SCAN-D4": 2.9, "ωB97M(2)": 2.4, "CCSD(T)": 3.3}, "spread_across_methods_in_powers_of_ten": 1.1, "in_ωB97M-V": {"set_by": "the products' parting", "ΔH_kJ_per_mol": 196, "log10_of_the_prefactor_of_exp(−ΔH/RT)_per_s": 18.6}}}, "species": [{"species": "Ir(EtCp)(C2H4)2", "name": "(ethylcyclopentadienyl)bis(ethylene)iridium", "formula": "C11H17Ir", "spin": "singlet", "spins_tried": ["singlet", "triplet"], "starts_relaxed": {"by the learned potential": 42, "by DFT, until clearly higher": 7}, "in_PBE0-D3(BJ)": {"bonds_to_the_centre": [{"ligand": "EtCp", "count": 1, "binds": "by 5 of its 5 possible donor atoms", "distances_Å": {"Ir–C": [2.178, 2.21, 2.228, 2.251, 2.281]}, "sum_of_those_bonds'_orders": 1.27, "ligand's_intrinsic_charge_e": -0.32}, {"ligand": "C2H4", "count": 2, "binds": "by 2 of its 2 possible donor atoms", "distances_Å": {"Ir–C": [2.099, 2.099]}, "sum_of_those_bonds'_orders": 1.19, "ligand's_intrinsic_charge_e": -0.27}], "angles_degrees": {"C2H4–Ir–C2H4": [94], "C2H4–Ir–EtCp": [133]}, "centre's_charge_e": {"intrinsic": 0.87, "Bader": 0.6}, "dipole_moment_D": 1.93, "highest_filled_level_eV": -5.84, "orbital_gap_eV": 5.65, "zero_point_energy_kJ_per_mol": 657.8, "entropy_at_298_K_J_per_mol_K": 480, "strongest_harmonic_infrared_bands_[cm⁻¹,km/mol]": [[1194, 28], [1212, 33], [3116, 90], [3125, 54], [3207, 64]], "atoms_Å": "Ir 0.000 0.000 0.000; C 0.041 2.206 -0.447; C -0.058 2.068 0.959; C -1.132 2.605 1.847; C -2.476 2.784 1.162; C 1.096 1.343 1.399; C 1.922 1.055 0.279; C 1.243 1.559 -0.877; H -0.671 2.700 -1.088; H -1.237 1.941 2.709; H -0.793 3.565 2.253; H -2.813 1.841 0.729; H -2.418 3.520 0.359; H -3.229 3.130 1.871; H 1.307 1.083 2.425; H 2.880 0.562 0.298; H 1.604 1.516 -1.893; C -0.917 -0.842 -1.690; C 0.359 -1.447 -1.478; H -1.814 -1.418 -1.488; H -1.040 -0.126 -2.496; H 1.189 -1.175 -2.121; H 0.412 -2.469 -1.121; C -1.569 -0.839 1.124; C -0.377 -1.603 1.305; H -1.897 -0.175 1.918; H -2.388 -1.255 0.548; H -0.310 -2.586 0.853; H 0.172 -1.523 2.237"}}, {"species": "Ir(EtCp)(C2H4)", "name": "(ethylcyclopentadienyl)(ethylene)iridium", "formula": "C9H13Ir", "spin": "singlet", "spins_tried": ["singlet", "triplet"], "starts_relaxed": {"by the learned potential": 62, "by DFT, until clearly higher": 5}, "in_PBE0-D3(BJ)": {"bonds_to_the_centre": [{"ligand": "EtCp", "count": 1, "binds": "by 5 of its 5 possible donor atoms", "distances_Å": {"Ir–C": [2.073, 2.167, 2.212, 2.217, 2.246]}, "sum_of_those_bonds'_orders": 1.86, "ligand's_intrinsic_charge_e": -0.19}, {"ligand": "C2H4", "count": 1, "binds": "by 2 of its 2 possible donor atoms", "distances_Å": {"Ir–C": [2.056, 2.058]}, "sum_of_those_bonds'_orders": 1.34, "ligand's_intrinsic_charge_e": -0.45}], "angles_degrees": {"C2H4–Ir–EtCp": [159]}, "centre's_charge_e": {"intrinsic": 0.64, "Bader": 0.46}, "dipole_moment_D": 1.83, "highest_filled_level_eV": -5.48, "orbital_gap_eV": 3.58, "zero_point_energy_kJ_per_mol": 507.8, "entropy_at_298_K_J_per_mol_K": 433, "strongest_harmonic_infrared_bands_[cm⁻¹,km/mol]": [[482, 20], [821, 55], [1150, 49], [3058, 21], [3130, 26]], "atoms_Å": "Ir 0.000 0.000 0.000; C -0.459 2.031 0.600; C -0.030 1.175 1.707; C -0.809 0.874 2.943; C -2.294 0.647 2.719; C 1.368 0.876 1.509; C 1.713 1.379 0.244; C 0.612 2.141 -0.294; H -1.436 2.473 0.487; H -0.664 1.713 3.635; H -0.365 -0.001 3.424; H -2.798 0.448 3.666; H -2.460 -0.202 2.056; H -2.771 1.520 2.269; H 1.994 0.305 2.174; H 2.660 1.232 -0.252; H 0.607 2.654 -1.241; C -1.570 -1.155 -0.651; C -0.653 -1.945 0.153; H -1.548 -1.312 -1.731; H -2.565 -0.904 -0.295; H -0.009 -2.652 -0.370; H -0.933 -2.299 1.141"}}, {"species": "C2H4", "name": "ethylene", "formula": "C2H4", "smiles": "C=C", "spin": "singlet"}], "run_times": ["search over shapes, conformers and spins, with the learned potential OrbMol-v2, 3 runs (6 to 29 atoms): 14 to 335 s each on 4 vCPUs (AMD EPYC).", "PBE0-D3(BJ) relaxations and vibrations, in the DFT code, 2 runs (23 to 29 atoms): 675 to 721 s each on 16 vCPUs (AMD EPYC).", "single points in four functionals, with PBE0's charges and bond orders, in the DFT code, 2 runs (23 to 29 atoms): 181 to 491 s each on 16 vCPUs (AMD EPYC).", "PBE0-D3(BJ) relaxations and vibrations, in the DFT code (6 atoms): 10 s on 4 vCPUs (AMD EPYC).", "single points in four functionals, with PBE0's charges and bond orders, in the DFT code (6 atoms): 17 s on 4 vCPUs (AMD EPYC).", "PBE0 single points without and with spin–orbit coupling, in the DFT code, 2 runs (23 to 29 atoms): 30 s each on 8 vCPUs (AMD EPYC).", "CCSD(T) in a triple-zeta basis, and MP2 in a quadruple-zeta one, in the DFT code, 2 runs (23 to 29 atoms): 35 to 75 s each on one H200.", "PBE0 single points without and with spin–orbit coupling, in the DFT code (6 atoms): 3 s on 4 vCPUs (AMD EPYC).", "CCSD(T) in a triple-zeta basis, and MP2 in a quadruple-zeta one, in the DFT code (6 atoms): 5 s on 4 vCPUs (AMD EPYC).", "PBE0-D3(BJ) single points of the two unrelaxed fragments, in the DFT code (23 atoms): 89 s on 8 vCPUs (AMD EPYC)."]}